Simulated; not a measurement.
{"material": "monolayer MoTe₂ on PdBi₂", "family": "contacts to monolayer semiconductors", "design": {"channel": "MoTe2", "contact": "PdBi2", "face": null}, "system": "monolayer MoTe₂ on PdBi₂", "channel": "MoTe₂", "contact": "PdBi₂", "contact_structure": "β", "contact_face": "(001)", "method": "One unstrained sheet on a slab of the contact, relaxed in r²SCAN+rVV10 by our DFT code, with 0.1 eV of Gaussian smearing, from a structure that the learned potential PET-MAD had chosen and relaxed. The free sheet's HSE06 band edges, with spin–orbit shifts from r²SCAN in VASP, are placed by the electrostatic potential at the sheet's innermost atoms. The values are the cells' weighted mean.", "check_against_measurements": {"summary": "Against published spectra of 18 monolayers on clean conductors (such as those of Bruix et al.), hole barriers were 0.20 eV off (root mean square, and 0.64 at worst), and the change from one channel to another 0.13 eV off, while three monolayer transistors' electron barriers (Xing et al. and Liu et al.) were 0.16 to 0.63 eV under the calculated ones. The change from one contact to another is much less sure: in those spectra it was 0.23 eV off, no better than predicting no change (0.20), and in devices, mostly of thicker flakes that were calculated as one sheet, it was 0.34 eV off against 0.42, a gain that rests on one laboratory's series, with only 5 of 14 large calculated changes measured at half their size or more. One more measured contact gave no result, as its relaxation didn't settle. A later comparison, with one spectrum each of MoSSe, WSSe, PtTe₂, phosphorene, arsenene and PbI₂ (such as that of Sakano et al.), was worse: their hole barriers were 0.38 eV off (0.73 for phosphorene), and a change of channel 0.41 eV, against 0.73 for predicting none. Beyond those, only the dichalcogenides of Mo and W, PtSe₂, InSe and GaSe were compared. The other properties, the metallic compounds and most of the other contacts weren't.", "properties": {"electron barrier": {"bar": "missed, with an error of 0.23 eV in a change of contact in spectra, against 0.20 for predicting no change, though it met the bar in devices and, over all the spectra, for a change of channel", "least_change_taken_as_resolved": "0.45 eV"}, "hole barrier": {"bar": "missed, with an error of 0.23 eV in a change of contact in spectra, against 0.20 for predicting no change, though it met the bar in devices and, over all the spectra, for a change of channel", "least_change_taken_as_resolved": "0.45 eV"}}, "failed": {"a barrier's change between two contacts, against spectra": "an error in a change of 0.23 eV, against a bar of 0.40 and 0.20 for predicting no change, though it beat that against devices"}}, "limits": "This is an ideal, clean and static contact to an undoped sheet, unlike a metal that is evaporated straight onto one. The free sheet's edges are moved rigidly, which leaves out the contact's screening of the gap and the mixing of their states. Barriers read from transistors can be far lower. Only pure Fe, Co and Ni have spin, and no charge density wave is looked for, though a contact's free top layer can relax into one. The sheet can shift one thin slab's work function by up to about 0.3 eV.", "definitions": "The electron barrier is the sheet's conduction edge less the Fermi level, and the hole barrier the Fermi level less its valence edge. The spacing is between the two facing planes of atoms. The work of separation parts the two without letting either relax.", "free_sheet": {"structure": "2H", "lattice_A": [3.539, 3.539], "ionisation_energy_eV": 5.079, "electron_affinity_eV": 3.703}, "values": {"electron_barrier_eV": 0.362, "hole_barrier_eV": 1.014, "work_function_of_slab_underside_eV": 3.835, "vacuum_level_change_on_adding_sheet_eV": 0.238, "rigid_work_of_separation_J_per_m2": 0.349, "spacing_between_outer_planes_A": 3.674}, "cells": [{"contact_thickness": "2 layers", "contact_strains": [0.0324, -0.0066], "area_A2": 162.68, "weight": 0.624, "values": {"electron_barrier_eV": 0.334, "hole_barrier_eV": 1.042, "work_function_of_slab_underside_eV": 3.814, "vacuum_level_change_on_adding_sheet_eV": 0.229, "rigid_work_of_separation_J_per_m2": 0.356, "spacing_between_outer_planes_A": 3.628}, "largest_force_eV_per_A": 0.038, "structure_from_learned_potential": {"cell_A": [[-5.308, -9.194, 0.0], [12.386, -9.194, 0.0], [0.0, 0.0, 31.202]], "symbols": ["Mo", "Te", "Te", "Mo", "Te", "Te", "Mo", "Te", "Te", "Mo", "Te", "Te", "Mo", "Te", "Te", "Mo", "Te", "Te", "Mo", "Te", "Te", "Mo", "Te", "Te", "Mo", "Te", "Te", "Mo", "Te", "Te", "Mo", "Te", "Te", "Mo", "Te", "Te", "Mo", "Te", "Te", "Mo", "Te", "Te", "Mo", "Te", "Te", "Bi", "Bi", "Bi", "Bi", "Bi", "Bi", "Bi", "Bi", "Bi", "Bi", "Bi", "Bi", "Bi", "Bi", "Pd", "Pd", "Pd", "Pd", "Pd", "Pd", "Pd", "Pd", "Pd", "Pd", "Pd", "Pd", "Pd", "Pd", "Bi", "Bi", "Bi", "Bi", "Bi", "Bi", "Bi", "Bi", "Bi", "Bi", "Bi", "Bi", "Bi", "Bi", "Bi", "Bi", "Bi", "Bi", "Bi", "Bi", "Bi", "Bi", "Bi", "Bi", "Bi", "Bi", "Bi", "Bi", "Pd", "Pd", "Pd", "Pd", "Pd", "Pd", "Pd", "Pd", "Pd", "Pd", "Pd", "Pd", "Pd", "Pd", "Bi", "Bi", "Bi", "Bi", "Bi", "Bi", "Bi", "Bi", "Bi", "Bi", "Bi", "Bi", "Bi", "Bi"], "positions_A": [[-0.084, -20.704, 22.379], [-0.077, -18.66, 24.173], [-0.077, -18.657, 20.588], [-1.845, -17.629, 22.384], [-1.832, -15.592, 24.178], [-1.845, -15.585, 20.578], [-3.609, -14.566, 22.399], [-3.612, -12.531, 24.2], [-3.622, -12.523, 20.602], [5.23, -23.767, 22.41], [5.22, -21.724, 24.202], [5.227, -21.728, 20.611], [3.452, -20.703, 22.398], [3.452, -18.657, 24.186], [3.463, -18.667, 20.594], [1.692, -17.632, 22.381], [1.696, -15.59, 24.167], [1.701, -15.594, 20.565], [-0.073, -14.567, 22.373], [-0.071, -12.533, 24.176], [-0.088, -12.514, 20.576], [-1.85, -11.504, 22.4], [-1.844, -9.465, 24.2], [-1.849, -9.454, 20.616], [6.996, -20.706, 22.413], [6.993, -18.659, 24.201], [7.001, -18.67, 20.618], [5.226, -17.637, 22.397], [5.225, -15.59, 24.179], [5.243, -15.604, 20.581], [3.462, -14.569, 22.372], [3.458, -12.532, 24.169], [3.455, -12.526, 20.565], [1.69, -11.504, 22.379], [1.701, -9.468, 24.182], [1.689, -9.452, 20.593], [-0.074, -8.436, 22.405], [-0.069, -6.398, 24.199], [-0.072, -6.394, 20.61], [8.767, -17.633, 22.412], [8.763, -15.591, 24.199], [8.777, -15.598, 20.604], [6.999, -14.571, 22.392], [6.988, -12.529, 24.183], [6.999, -12.534, 20.581], [-1.944, -9.861, 16.938], [-1.255, -6.534, 17.079], [-0.637, -3.263, 17.084], [0.06, 0.073, 16.941], [1.555, -10.466, 16.932], [2.178, -7.172, 16.947], [2.754, -3.958, 16.966], [4.257, -14.475, 17.056], [4.862, -11.177, 17.058], [5.613, -7.826, 17.079], [6.22, -4.526, 17.089], [7.753, -15.018, 16.968], [8.324, -11.802, 16.941], [8.937, -8.516, 16.922], [-0.483, -11.876, 15.318], [0.024, -8.427, 15.315], [0.621, -5.192, 15.308], [1.278, -2.029, 15.292], [2.954, -12.571, 15.321], [3.71, -9.124, 15.333], [4.332, -5.888, 15.327], [5.724, -16.311, 15.31], [6.175, -13.113, 15.322], [6.772, -9.855, 15.335], [7.473, -6.425, 15.321], [-3.178, -7.759, 15.29], [-2.508, -4.602, 15.304], [10.492, -10.56, 15.312], [-1.933, -9.871, 13.628], [-1.244, -6.54, 13.504], [-0.644, -3.258, 13.501], [0.041, 0.08, 13.614], [1.545, -10.454, 13.678], [2.181, -7.187, 13.668], [2.76, -3.967, 13.63], [4.261, -14.467, 13.56], [4.868, -11.164, 13.567], [5.607, -7.836, 13.548], [6.211, -4.532, 13.532], [7.749, -15.01, 13.616], [8.321, -11.786, 13.674], [8.946, -8.523, 13.692], [-3.286, -7.881, 10.403], [9.732, -13.791, 10.403], [10.364, -10.508, 10.403], [5.687, -16.418, 10.403], [0.126, -8.537, 10.403], [0.758, -5.254, 10.403], [1.39, -1.97, 10.403], [2.907, -12.478, 10.403], [3.539, -9.194, 10.403], [4.171, -5.91, 10.403], [-0.505, -11.821, 10.403], [6.319, -13.134, 10.403], [6.951, -9.851, 10.403], [7.583, -6.567, 10.403], [-1.896, -9.851, 8.688], [-1.264, -6.567, 8.688], [-0.632, -3.284, 8.688], [0.0, 0.0, 8.688], [1.517, -10.508, 8.688], [2.149, -7.224, 8.688], [2.78, -3.94, 8.688], [4.297, -14.448, 8.688], [4.929, -11.164, 8.688], [5.561, -7.881, 8.688], [6.193, -4.597, 8.688], [7.71, -15.104, 8.688], [8.341, -11.821, 8.688], [8.973, -8.537, 8.688], [-3.286, -7.881, 7.0], [9.732, -13.791, 7.0], [10.364, -10.508, 7.0], [5.687, -16.418, 7.0], [0.126, -8.537, 7.0], [0.758, -5.254, 7.0], [1.39, -1.97, 7.0], [2.907, -12.478, 7.0], [3.539, -9.194, 7.0], [4.171, -5.91, 7.0], [-0.505, -11.821, 7.0], [6.319, -13.134, 7.0], [6.951, -9.851, 7.0], [7.583, -6.567, 7.0]]}, "structure_after_dft": {"cell_A": [[-5.308, -9.194, 0.0], [12.386, -9.194, 0.0], [0.0, 0.0, 31.202]], "symbols": ["Mo", "Te", "Te", "Mo", "Te", "Te", "Mo", "Te", "Te", "Mo", "Te", "Te", "Mo", "Te", "Te", "Mo", "Te", "Te", "Mo", "Te", "Te", "Mo", "Te", "Te", "Mo", "Te", "Te", "Mo", "Te", "Te", "Mo", "Te", "Te", "Mo", "Te", "Te", "Mo", "Te", "Te", "Mo", "Te", "Te", "Mo", "Te", "Te", "Bi", "Bi", "Bi", "Bi", "Bi", "Bi", "Bi", "Bi", "Bi", "Bi", "Bi", "Bi", "Bi", "Bi", "Pd", "Pd", "Pd", "Pd", "Pd", "Pd", "Pd", "Pd", "Pd", "Pd", "Pd", "Pd", "Pd", "Pd", "Bi", "Bi", "Bi", "Bi", "Bi", "Bi", "Bi", "Bi", "Bi", "Bi", "Bi", "Bi", "Bi", "Bi", "Bi", "Bi", "Bi", "Bi", "Bi", "Bi", "Bi", "Bi", "Bi", "Bi", "Bi", "Bi", "Bi", "Bi", "Pd", "Pd", "Pd", "Pd", "Pd", "Pd", "Pd", "Pd", "Pd", "Pd", "Pd", "Pd", "Pd", "Pd", "Bi", "Bi", "Bi", "Bi", "Bi", "Bi", "Bi", "Bi", "Bi", "Bi", "Bi", "Bi", "Bi", "Bi"], "positions_A": [[-0.084, -20.704, 22.328], [-0.075, -18.657, 24.12], [-0.076, -18.656, 20.535], [-1.842, -17.624, 22.331], [-1.824, -15.586, 24.129], [-1.838, -15.576, 20.534], [-3.604, -14.562, 22.35], [-3.612, -12.529, 24.155], [-3.626, -12.516, 20.561], [5.234, -23.77, 22.36], [5.215, -21.727, 24.155], [5.221, -21.73, 20.566], [3.447, -20.709, 22.352], [3.446, -18.66, 24.14], [3.464, -18.674, 20.547], [1.695, -17.634, 22.328], [1.7, -15.589, 24.118], [1.704, -15.592, 20.519], [-0.064, -14.562, 22.324], [-0.065, -12.527, 24.129], [-0.087, -12.506, 20.536], [-1.85, -11.502, 22.356], [-1.839, -9.462, 24.156], [-1.848, -9.453, 20.574], [6.992, -20.71, 22.368], [6.99, -18.661, 24.158], [6.998, -18.671, 20.579], [5.223, -17.645, 22.353], [5.224, -15.591, 24.132], [5.242, -15.612, 20.54], [3.466, -14.569, 22.323], [3.459, -12.529, 24.121], [3.454, -12.524, 20.521], [1.695, -11.497, 22.33], [1.708, -9.46, 24.134], [1.689, -9.445, 20.544], [-0.071, -8.435, 22.358], [-0.063, -6.393, 24.15], [-0.065, -6.392, 20.561], [8.767, -17.64, 22.369], [8.765, -15.591, 24.154], [8.782, -15.609, 20.563], [7.002, -14.579, 22.343], [6.982, -12.533, 24.136], [6.996, -12.54, 20.539], [-1.948, -9.848, 16.854], [-1.28, -6.532, 16.933], [-0.606, -3.323, 16.962], [0.024, 0.028, 16.882], [1.515, -10.498, 16.875], [2.228, -7.209, 16.898], [2.789, -3.964, 16.941], [4.3, -14.457, 16.947], [4.871, -11.214, 16.971], [5.597, -7.823, 16.96], [6.208, -4.546, 16.985], [7.727, -15.005, 16.948], [8.3, -11.784, 16.891], [8.986, -8.509, 16.835], [-0.523, -11.915, 15.204], [0.12, -8.44, 15.226], [0.737, -5.25, 15.208], [1.345, -2.062, 15.196], [2.934, -12.538, 15.201], [3.673, -9.211, 15.231], [4.273, -5.853, 15.197], [5.813, -16.285, 15.197], [6.248, -13.124, 15.185], [6.771, -9.87, 15.236], [7.505, -6.437, 15.209], [-3.324, -7.743, 15.195], [-2.62, -4.558, 15.202], [10.452, -10.624, 15.223], [-1.92, -9.844, 13.552], [-1.254, -6.55, 13.476], [-0.626, -3.309, 13.441], [0.01, 0.019, 13.521], [1.5, -10.488, 13.558], [2.217, -7.219, 13.534], [2.777, -3.966, 13.468], [4.289, -14.46, 13.451], [4.881, -11.184, 13.442], [5.597, -7.854, 13.473], [6.203, -4.554, 13.422], [7.736, -15.015, 13.436], [8.305, -11.778, 13.527], [8.995, -8.521, 13.611], [-3.286, -7.881, 10.569], [9.732, -13.791, 10.569], [10.364, -10.508, 10.569], [5.687, -16.418, 10.569], [0.126, -8.537, 10.569], [0.758, -5.254, 10.569], [1.39, -1.97, 10.569], [2.907, -12.478, 10.569], [3.539, -9.194, 10.569], [4.171, -5.91, 10.569], [-0.505, -11.821, 10.569], [6.319, -13.134, 10.569], [6.951, -9.851, 10.569], [7.583, -6.567, 10.569], [-1.896, -9.851, 8.849], [-1.264, -6.567, 8.849], [-0.632, -3.284, 8.849], [0.0, 0.0, 8.849], [1.517, -10.508, 8.849], [2.149, -7.224, 8.849], [2.78, -3.94, 8.849], [4.297, -14.448, 8.849], [4.929, -11.164, 8.849], [5.561, -7.881, 8.849], [6.193, -4.597, 8.849], [7.71, -15.104, 8.849], [8.341, -11.821, 8.849], [8.973, -8.537, 8.849], [-3.286, -7.881, 7.142], [9.732, -13.791, 7.142], [10.364, -10.508, 7.142], [5.687, -16.418, 7.142], [0.126, -8.537, 7.142], [0.758, -5.254, 7.142], [1.39, -1.97, 7.142], [2.907, -12.478, 7.142], [3.539, -9.194, 7.142], [4.171, -5.91, 7.142], [-0.505, -11.821, 7.142], [6.319, -13.134, 7.142], [6.951, -9.851, 7.142], [7.583, -6.567, 7.142]]}}, {"contact_thickness": "2 layers", "contact_strains": [-0.0026, -0.0402], "area_A2": 162.68, "weight": 0.376, "values": {"electron_barrier_eV": 0.409, "hole_barrier_eV": 0.967, "work_function_of_slab_underside_eV": 3.869, "vacuum_level_change_on_adding_sheet_eV": 0.253, "rigid_work_of_separation_J_per_m2": 0.339, "spacing_between_outer_planes_A": 3.75}, "largest_force_eV_per_A": 0.014, "structure_from_learned_potential": {"cell_A": [[-10.616, 0.0, 0.0], [5.308, -15.323, 0.0], [0.0, 0.0, 31.709]], "symbols": ["Mo", "Te", "Te", "Mo", "Te", "Te", "Mo", "Te", "Te", "Mo", "Te", "Te", "Mo", "Te", "Te", "Mo", "Te", "Te", "Mo", "Te", "Te", "Mo", "Te", "Te", "Mo", "Te", "Te", "Mo", "Te", "Te", "Mo", "Te", "Te", "Mo", "Te", "Te", "Mo", "Te", "Te", "Mo", "Te", "Te", "Mo", "Te", "Te", "Bi", "Bi", "Bi", "Bi", "Bi", "Bi", "Bi", "Bi", "Bi", "Bi", "Bi", "Bi", "Bi", "Bi", "Bi", "Pd", "Pd", "Pd", "Pd", "Pd", "Pd", "Pd", "Pd", "Pd", "Pd", "Pd", "Pd", "Pd", "Pd", "Pd", "Bi", "Bi", "Bi", "Bi", "Bi", "Bi", "Bi", "Bi", "Bi", "Bi", "Bi", "Bi", "Bi", "Bi", "Bi", "Bi", "Bi", "Bi", "Bi", "Bi", "Bi", "Bi", "Bi", "Bi", "Bi", "Bi", "Bi", "Bi", "Bi", "Bi", "Pd", "Pd", "Pd", "Pd", "Pd", "Pd", "Pd", "Pd", "Pd", "Pd", "Pd", "Pd", "Pd", "Pd", "Pd", "Bi", "Bi", "Bi", "Bi", "Bi", "Bi", "Bi", "Bi", "Bi", "Bi", "Bi", "Bi", "Bi", "Bi", "Bi"], "positions_A": [[-6.235, -23.258, 22.897], [-6.232, -21.223, 24.702], [-6.233, -21.206, 21.111], [-8.004, -20.191, 22.917], [-8.008, -18.147, 24.708], [-8.011, -18.149, 21.119], [-9.78, -17.124, 22.913], [-9.781, -15.076, 24.692], [-9.788, -15.094, 21.09], [-11.551, -14.063, 22.891], [-11.547, -12.018, 24.677], [-11.55, -12.025, 21.078], [-2.696, -23.257, 22.897], [-2.697, -21.224, 24.703], [-2.687, -21.208, 21.107], [-4.465, -20.191, 22.911], [-4.472, -18.15, 24.707], [-4.471, -18.148, 21.112], [-6.242, -17.124, 22.908], [-6.245, -15.076, 24.69], [-6.248, -15.088, 21.095], [-8.018, -14.06, 22.887], [-8.012, -12.018, 24.677], [-8.013, -12.018, 21.079], [-9.78, -10.996, 22.881], [-9.774, -8.963, 24.684], [-9.773, -8.944, 21.086], [0.847, -23.259, 22.901], [0.845, -21.225, 24.707], [0.849, -21.211, 21.113], [-0.925, -20.196, 22.918], [-0.931, -18.15, 24.709], [-0.93, -18.157, 21.124], [-2.705, -17.129, 22.914], [-2.704, -15.078, 24.692], [-2.706, -15.097, 21.101], [-4.476, -14.062, 22.892], [-4.47, -12.019, 24.68], [-4.469, -12.025, 21.084], [-6.241, -11.001, 22.884], [-6.235, -8.965, 24.686], [-6.228, -8.952, 21.096], [-2.7, -10.998, 22.884], [-2.694, -8.965, 24.687], [-2.693, -8.952, 21.086], [-6.315, -2.021, 17.504], [-3.22, -0.999, 17.45], [0.043, -0.015, 17.43], [-5.276, -5.116, 17.497], [-2.177, -4.08, 17.542], [1.067, -3.057, 17.33], [-4.232, -8.173, 17.414], [-1.084, -7.15, 17.511], [2.073, -6.112, 17.368], [-3.204, -11.219, 17.431], [0.012, -10.226, 17.497], [3.133, -9.18, 17.501], [-2.126, -14.274, 17.496], [1.061, -13.258, 17.425], [4.249, -12.255, 17.518], [-7.263, -4.045, 15.657], [-4.238, -3.114, 15.66], [-1.183, -2.091, 15.666], [-6.382, -7.154, 15.671], [-3.119, -6.09, 15.662], [-0.189, -5.116, 15.653], [-5.444, -10.224, 15.672], [-2.009, -9.191, 15.658], [0.972, -8.205, 15.652], [-4.254, -13.276, 15.657], [-1.094, -12.25, 15.651], [2.21, -11.22, 15.66], [-8.326, -0.999, 15.646], [-5.393, 0.02, 15.648], [3.272, -14.285, 15.668], [-6.316, -2.033, 13.792], [-3.207, -0.998, 13.862], [0.036, -0.022, 13.877], [-5.281, -5.128, 13.821], [-2.169, -4.074, 13.774], [1.068, -3.061, 13.944], [-4.243, -8.177, 13.909], [-1.089, -7.153, 13.792], [2.079, -6.109, 13.924], [-3.21, -11.212, 13.875], [0.015, -10.234, 13.814], [3.146, -9.173, 13.82], [-2.123, -14.271, 13.798], [1.078, -13.265, 13.881], [4.255, -12.255, 13.803], [0.0, -15.323, 10.609], [3.185, -14.302, 10.609], [-4.246, -13.28, 10.609], [-4.246, -3.065, 10.609], [-1.062, -2.043, 10.609], [-8.493, -1.022, 10.609], [-3.185, -6.129, 10.609], [0.0, -5.108, 10.609], [-7.432, -4.086, 10.609], [-2.123, -9.194, 10.609], [1.062, -8.172, 10.609], [-6.37, -7.151, 10.609], [-1.062, -12.259, 10.609], [2.123, -11.237, 10.609], [-5.308, -10.216, 10.609], [-6.37, -2.043, 8.79], [-3.185, -1.022, 8.79], [0.0, 0.0, 8.79], [-5.308, -5.108, 8.79], [-2.123, -4.086, 8.79], [1.062, -3.065, 8.79], [-4.246, -8.172, 8.79], [-1.062, -7.151, 8.79], [2.123, -6.129, 8.79], [-3.185, -11.237, 8.79], [0.0, -10.216, 8.79], [3.185, -9.194, 8.79], [-2.123, -14.302, 8.79], [1.062, -13.28, 8.79], [4.246, -12.259, 8.79], [0.0, -15.323, 7.0], [3.185, -14.302, 7.0], [-4.246, -13.28, 7.0], [-4.246, -3.065, 7.0], [-1.062, -2.043, 7.0], [-8.493, -1.022, 7.0], [-3.185, -6.129, 7.0], [0.0, -5.108, 7.0], [-7.432, -4.086, 7.0], [-2.123, -9.194, 7.0], [1.062, -8.172, 7.0], [-6.37, -7.151, 7.0], [-1.062, -12.259, 7.0], [2.123, -11.237, 7.0], [-5.308, -10.216, 7.0]]}, "structure_after_dft": {"cell_A": [[-10.616, 0.0, 0.0], [5.308, -15.323, 0.0], [0.0, 0.0, 31.709]], "symbols": ["Mo", "Te", "Te", "Mo", "Te", "Te", "Mo", "Te", "Te", "Mo", "Te", "Te", "Mo", "Te", "Te", "Mo", "Te", "Te", "Mo", "Te", "Te", "Mo", "Te", "Te", "Mo", "Te", "Te", "Mo", "Te", "Te", "Mo", "Te", "Te", "Mo", "Te", "Te", "Mo", "Te", "Te", "Mo", "Te", "Te", "Mo", "Te", "Te", "Bi", "Bi", "Bi", "Bi", "Bi", "Bi", "Bi", "Bi", "Bi", "Bi", "Bi", "Bi", "Bi", "Bi", "Bi", "Pd", "Pd", "Pd", "Pd", "Pd", "Pd", "Pd", "Pd", "Pd", "Pd", "Pd", "Pd", "Pd", "Pd", "Pd", "Bi", "Bi", "Bi", "Bi", "Bi", "Bi", "Bi", "Bi", "Bi", "Bi", "Bi", "Bi", "Bi", "Bi", "Bi", "Bi", "Bi", "Bi", "Bi", "Bi", "Bi", "Bi", "Bi", "Bi", "Bi", "Bi", "Bi", "Bi", "Bi", "Bi", "Pd", "Pd", "Pd", "Pd", "Pd", "Pd", "Pd", "Pd", "Pd", "Pd", "Pd", "Pd", "Pd", "Pd", "Pd", "Bi", "Bi", "Bi", "Bi", "Bi", "Bi", "Bi", "Bi", "Bi", "Bi", "Bi", "Bi", "Bi", "Bi", "Bi"], "positions_A": [[-6.234, -23.255, 22.943], [-6.235, -21.224, 24.756], [-6.229, -21.198, 21.163], [-8.002, -20.191, 22.967], [-8.012, -18.148, 24.763], [-8.012, -18.148, 21.17], [-9.782, -17.127, 22.966], [-9.788, -15.073, 24.745], [-9.793, -15.096, 21.148], [-11.558, -14.064, 22.942], [-11.552, -12.016, 24.726], [-11.555, -12.028, 21.126], [-2.693, -23.259, 22.949], [-2.693, -21.227, 24.76], [-2.687, -21.204, 21.175], [-4.464, -20.193, 22.973], [-4.474, -18.148, 24.767], [-4.472, -18.15, 21.182], [-6.246, -17.126, 22.969], [-6.253, -15.072, 24.746], [-6.254, -15.093, 21.157], [-8.024, -14.06, 22.942], [-8.018, -12.012, 24.726], [-8.018, -12.02, 21.132], [-9.786, -10.995, 22.927], [-9.777, -8.962, 24.734], [-9.771, -8.941, 21.138], [0.85, -23.261, 22.948], [0.851, -21.229, 24.759], [0.851, -21.21, 21.166], [-0.919, -20.198, 22.975], [-0.928, -18.152, 24.767], [-0.932, -18.16, 21.179], [-2.701, -17.132, 22.973], [-2.707, -15.076, 24.748], [-2.712, -15.105, 21.158], [-4.479, -14.067, 22.947], [-4.473, -12.017, 24.729], [-4.476, -12.032, 21.136], [-6.243, -11.001, 22.932], [-6.232, -8.966, 24.736], [-6.229, -8.95, 21.146], [-2.702, -11.001, 22.929], [-2.692, -8.966, 24.734], [-2.691, -8.952, 21.135], [-6.357, -2.026, 17.398], [-3.183, -1.017, 17.411], [0.022, 0.001, 17.385], [-5.316, -5.098, 17.396], [-2.129, -4.089, 17.405], [1.069, -3.067, 17.37], [-4.252, -8.167, 17.403], [-1.074, -7.161, 17.411], [2.099, -6.132, 17.387], [-3.172, -11.227, 17.415], [-0.004, -10.219, 17.428], [3.163, -9.197, 17.41], [-2.101, -14.282, 17.406], [1.062, -13.274, 17.43], [4.249, -12.26, 17.413], [-7.411, -4.079, 15.558], [-4.228, -3.063, 15.566], [-1.085, -2.047, 15.564], [-6.379, -7.151, 15.575], [-3.191, -6.119, 15.571], [-0.057, -5.121, 15.56], [-5.31, -10.214, 15.586], [-2.128, -9.196, 15.58], [1.03, -8.188, 15.574], [-4.235, -13.255, 15.574], [-1.044, -12.243, 15.579], [2.125, -11.25, 15.585], [-8.459, -1.0, 15.559], [-5.278, 0.014, 15.572], [3.19, -14.307, 15.579], [-6.353, -2.027, 13.745], [-3.175, -1.014, 13.74], [0.016, 0.007, 13.761], [-5.316, -5.103, 13.748], [-2.133, -4.089, 13.733], [1.062, -3.066, 13.762], [-4.259, -8.17, 13.757], [-1.082, -7.166, 13.738], [2.102, -6.135, 13.76], [-3.177, -11.226, 13.748], [-0.001, -10.222, 13.74], [3.171, -9.199, 13.76], [-2.101, -14.279, 13.748], [1.074, -13.273, 13.741], [4.252, -12.256, 13.758], [0.0, -15.323, 10.65], [3.185, -14.302, 10.65], [-4.246, -13.28, 10.65], [-4.246, -3.065, 10.65], [-1.062, -2.043, 10.65], [-8.493, -1.022, 10.65], [-3.185, -6.129, 10.65], [0.0, -5.108, 10.65], [-7.432, -4.086, 10.65], [-2.123, -9.194, 10.65], [1.062, -8.172, 10.65], [-6.37, -7.151, 10.65], [-1.062, -12.259, 10.65], [2.123, -11.237, 10.65], [-5.308, -10.216, 10.65], [-6.37, -2.043, 8.825], [-3.185, -1.022, 8.825], [0.0, 0.0, 8.825], [-5.308, -5.108, 8.825], [-2.123, -4.086, 8.825], [1.062, -3.065, 8.825], [-4.246, -8.172, 8.825], [-1.062, -7.151, 8.825], [2.123, -6.129, 8.825], [-3.185, -11.237, 8.825], [0.0, -10.216, 8.825], [3.185, -9.194, 8.825], [-2.123, -14.302, 8.825], [1.062, -13.28, 8.825], [4.246, -12.259, 8.825], [0.0, -15.323, 7.006], [3.185, -14.302, 7.006], [-4.246, -13.28, 7.006], [-4.246, -3.065, 7.006], [-1.062, -2.043, 7.006], [-8.493, -1.022, 7.006], [-3.185, -6.129, 7.006], [0.0, -5.108, 7.006], [-7.432, -4.086, 7.006], [-2.123, -9.194, 7.006], [1.062, -8.172, 7.006], [-6.37, -7.151, 7.006], [-1.062, -12.259, 7.006], [2.123, -11.237, 7.006], [-5.308, -10.216, 7.006]]}}], "notes_on_the_results": {"notes": ["in the first cell, the contact's top layer has distorted, by up to 0.19 Å, as in a charge density wave that fits this cell or by the sheet's pull, while the slab's bottom was held flat, so the barriers and the step in the vacuum level include any change that this makes in the contact"]}, "run_times": ["starting structure from the learned potential PET-MAD, 2 runs (129 to 135 atoms): 51 to 76 s each on 16 vCPUs (AMD EPYC).", "r²SCAN+rVV10 relaxation in our DFT code, 2 runs (129 to 135 atoms): 2,087 to 2,102 s each on 60 vCPUs (AMD EPYC, Intel Xeon).", "r²SCAN+rVV10 single point in our DFT code, 2 runs (129 to 135 atoms): 424 to 479 s each on 60 vCPUs (Intel Xeon).", "r²SCAN+rVV10 single points on the whole and its two parts in our DFT code, 2 runs (129 to 135 atoms): 286 to 361 s each on 60 vCPUs (Intel Xeon)."]}